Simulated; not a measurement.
{"formula": "Ba4Pt2In3", "space_group": "C2/m", "property": "orbital make-up of the electronic states", "method": {"name": "r²SCAN, with Löwdin's projections of the states", "program": "our DFT code", "known_error": "In our tests on 61 crystals, our DFT code and VASP agreed within 0.05 eV on a centre and 1 point on a share nine times in ten, but another choice of orbitals often changes a share by 10 to 60% of itself, and typically moves a centre by 0.1 eV, or by 0.3 for an early metal's d and 0.7 for a metal's p."}, "notes": ["Our DFT code projects the states on free atoms' orbitals, made orthogonal by Löwdin's method, and our own script averages over energy, so counts and shares are approximate.", "A shell's centre is the mean energy of the middle 80% of its filled states, over all its element's atoms, and its marks are the means around their 10% and 90% points. Its count includes its share of the bonds, so a formally empty shell has one too.", "Energies are from the Fermi level, and states are counted down to −12 eV, or −17 for Ba 5p, In 5s and In 5p. A shell may have gaps between its marks, so its centre is a mean and needn't be a level. Weight in a distant band can pull a mark far out, and the centre too.", "Densities of states are of both spins, and are converged to about 5%, except beside narrow peaks and in dips. Those at the Fermi level are averaged over about 0.1 eV, so beside a steep edge they take in its tail.", "The rest of the states lies in shells that aren't named, such as most elements' outer s, or in no orbital, as between the atoms. Most metals' empty p shells aren't projected on, so their neighbours' counts and shares take in part of that weight.", "The empty d shell of Ba is projected on for the shares, and not for the counts.", "The d shell of Ba is wide enough to take in part of the neighbours' states, so its weight at the Fermi level can be too high.", "These states are calculated without spin–orbit coupling, which would split Ba 5p, In 5p and Pt 5d."], "values": {"filled_shells": {"Ba 5p": {"electrons_per_atom": 6.0, "centre_eV": -14.2, "lower_mark_eV": -14.6, "upper_mark_eV": -14.0}, "Pt 5d": {"electrons_per_atom": 9.2, "centre_eV": -2.96, "lower_mark_eV": -3.8, "upper_mark_eV": -2.1}, "In 5s": {"electrons_per_atom": 1.5, "centre_eV": -5.29, "lower_mark_eV": -7.3, "upper_mark_eV": -1.7}, "In 5p": {"electrons_per_atom": 2.6, "centre_eV": -2.05, "lower_mark_eV": -6.8, "upper_mark_eV": -0.3}}, "states_at_the_fermi_level_per_eV_per_atom": 0.5, "mean_states_per_eV_per_atom_in_ranges_from_the_fermi_level": {"−1.5 to 0 eV": 0.55, "−0.3 to 0 eV": 0.67, "0 to 0.3 eV": 0.64, "0 to 1.5 eV": 0.82}, "shares_at_the_fermi_level_percent": {"Ba 5d": 44, "In 5p": 33, "Pt 5d": 8, "In 5s": 2, "the rest": 13}, "states_at_the_fermi_level_per_eV_per_atom_of_its_element": {"Ba 5d": 0.49, "Pt 5d": 0.18, "In 5s": 0.037, "In 5p": 0.5}}, "structure": {"cell": {"a": 17.94, "b": 4.405, "c": 8.242, "beta": 110.89}, "sites": [["Ba", "4i", 0.2262, 0, 0.179], ["Ba", "4i", 0.4261, 0, 0.6279], ["Pt", "4i", 0.4057, 0, 0.0504], ["In", "2a", 0, 0, 0], ["In", "4i", 0.0981, 0, 0.7428]], "relaxed_in": "r²SCAN", "starting_structure": "a calculated one from the Alexandria database"}, "ground_state": {"method": "r²SCAN", "program": "our DFT code", "energy_above_hull_meV_per_atom": 93, "magnetic_order": "none"}, "notes_on_the_results": {"notes": ["Within 1.5 eV of the Fermi level the density of states, per eV and atom and averaged over about 0.1 eV, is highest (0.98) at +1.45 eV. Within 1.5 eV of the Fermi level it is lowest (0.25) at the lower end of that range."]}, "run_times": {"this_property": ["Our DFT code, r²SCAN single point with density of states, 2 runs (9 atoms, 320 k-points, 2,304-point k-mesh for the density of states): 60 to 68 s each on 16 vCPUs (AMD EPYC).", "Of these, the runs added for the analysis of the shells (methods run: r²SCAN) used 16 vCPU-minutes.", "Of these, the runs added for the analysis of the Fermi level (methods run: r²SCAN) used 18 vCPU-minutes.", "A calculation may also rest on runs that weren't added for it."]}}